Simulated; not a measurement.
{"film": "amorphous In–Ga–Zn oxide (In:Ga:Zn = 1:1:2)", "defect": "one added H", "method": "Plane-wave PAW DFT in VASP 6.6.1, with the potentials In_d, Ga_d_GW, Zn, O and H, at 450 eV, in a periodic amorphous cell of about 72 metal atoms, made self-consistent at the one k-point (¼, ¼, ¼). Each run begins with a rough one in PBEsol, which in a charged cell gives a BRMIX warning, as it starts from neutral atoms. Every run is a single point at a structure that r²SCAN relaxed in our DFT code, in a cell that a learned potential had quenched. A defect's structure is a minimum from a search about one site. It needn't be the lowest there, nor its charge the stable one. The cell has one defect for about 100 O, and a uniform background cancels any charge. Its O are matched to the perfect film's by the least movement, which also names any vacant site, and a distance from the defect is from the nearest of that site and its H. r²SCAN and LAK are meta-GGAs, and HSE06 is a screened hybrid. A quadrupole coupling, as NMR sees it, is C_Q = eQV_zz/h, where V_zz is the largest principal value in size of the electric field gradient at the nucleus, with the atoms at rest and no spin. η is that tensor's asymmetry, from 0 to 1, and near 1 the sign of C_Q means little. Q is 2.85783 for ²H, −25.58 for ¹⁷O, 772 for ¹¹⁵In, 107 for ⁷¹Ga and 122 for ⁶⁷Zn, in mb (Pyykkö, Mol. Phys. 116, 1328, 2018), the last good to 8%. The cores are frozen, so their polarisation is left out. The atoms described are any H, any hydroxyl's O, the nearest metal to any H on metal and, where electrons are trapped, the nearby metal or pair of metals whose spheres gain most s electrons in r²SCAN. Beside an H, those must also match the metals that hold the electrons in our DFT code. If that leaves no O or no metal, the most changed one is added, which is that within 4 Å whose 1s level the defect moves most, up or down. In, Ga and Zn count as bonded to O within 2.65, 2.35 and 2.5 Å, and to H within 2.45, 2.2 and 2.25, and H to O within 1.3.", "film's_making": "The film is modelled by 8 cubic, periodic and stoichiometric cells of 162 atoms, with no surface and no hydrogen of their own. A learned potential cooled each from a melt, at 30 K/ps from 1,900 to 700 K, at no pressure. Most compositions were cooled more slowly, but those like this one then tend to crystallise. r²SCAN relaxed the cells to zero pressure, though a cube keeps a shear stress of about 1 GPa, and aged them: it put a vacancy (neutral, and +2) or a proton at each O, or a hydride beside each metal atom, relaxed, undid that and relaxed again, and kept any form that was over 0.04 eV lower with no O–O or metal–metal bond. A wider search can still find lower ones. A sputtered or ALD film isn't made so, and its structure may differ.", "known_errors": "Against PySCF's r²SCAN with all electrons in 11 small molecules, the gradients at In, Ga and Zn were on average 10 to 12% too small with the usual potentials, and 2 to 4% with semicore ones, which free the next s and p shells. With either they were about 4% too small at O, and 3% too large at H. In four cells of amorphous InGaZnO₄, semicore potentials raised In's by 10%, Ga's by 9% and Zn's by 4%. No value here is corrected for that. In five defects' cells with the usual potentials, a cutoff of 600 eV or four k-points moved an element's in r²SCAN by under 1% on average. No larger cell was tried, and no second code has repeated a film.", "lab_check": "Against seven measured couplings of Zn, Ga and O in crystalline oxides and hydroxides, r²SCAN's median miss was 20%, which misses our bar of 15%, LAK's 20% and HSE06's 18%. r²SCAN's were 20 to 26% too small at three Ga, 43% at the one Zn, and up to 17% too large at three O. With semicore potentials, which we tried afterwards, its median miss was 18%. We found none at In or H, or in a film.", "series": "Quadrupole couplings: added H atoms in amorphous In–Ga–Zn oxide (In:Ga:Zn = 1:1:2)", "cell": {"name": "cell 5, site 79", "atoms_with_no_defect": "In18 Ga18 Zn36 O90", "side_Å": 12.83, "film's_density_g/cm³": 5.67}, "charge": "−1", "hydrogen_is": "H on metal", "atoms_within_4_Å_of_the_defect_or_described_below,_by_their_numbers_in_this_cell,_xyz_in_Å": "H 162: 0.00 0.00 0.00; Zn 44: 1.18 -0.58 -1.09; In 14: -1.58 0.62 0.88; O 110: -2.14 0.74 -1.37; O 156: -0.81 -0.68 2.46; O 93: 2.77 0.27 -0.41; O 148: -0.88 2.57 0.95; O 112: 0.05 -0.66 -2.82; O 131: 1.13 -2.50 -1.07; Zn 69: 0.90 0.01 3.04; Ga 30: 2.96 -0.01 1.37; Ga 26: -1.22 0.71 -2.95; O 79: 2.02 -1.45 2.15; O 126: 2.01 1.37 2.24; Zn 48: -0.57 -2.85 -1.84; Ga 27: -3.26 -0.71 -1.17; O 122: -3.43 -0.55 0.67; In 9: 0.95 3.10 1.75; O 109: -2.43 -2.34 -1.54; Ga 31: -0.86 -2.52 2.64; Zn 47: 2.85 2.26 -0.97; O 150: 1.41 3.58 -0.40; In 17: 1.69 -3.41 0.67; O 75: -0.33 -3.64 1.29", "about_this_form": ["This form came from a search for H on metal, which usually isn't the lowest at this charge: in r²SCAN a hydroxyl beside a metal–metal bond is often lower."], "nuclei": [{"nucleus": "²H of atom 162", "is": "an H on metal", "neighbours_(and_how_many_O_each_metal_has)": "Zn at 1.71 Å (3 O), In at 1.91 Å (5 O); nearest O at 2.65 and 2.67 Å", "C_Q_MHz": {"r²SCAN": 0.074, "LAK": 0.077, "HSE06": 0.077}, "η": {"r²SCAN": 0.05, "LAK": 0.05, "HSE06": 0.04}}, {"nucleus": "¹⁷O of atom 110", "is": "the most changed O within 4 Å", "neighbours_(and_how_many_O_each_metal_has)": "Ga at 1.83 Å (4 O), Ga at 1.84 Å (4 O), In at 2.32 Å (5 O)", "from_the_defect_Å": 2.65, "in_the_perfect_film": "Ga at 1.84 Å (4 O), Ga at 1.85 Å (4 O), In at 2.20 Å (5 O)", "moved_from_there_Å": 0.36, "in_the_perfect_film_in_r²SCAN": {"C_Q_MHz": 5.12, "η": 0.53}, "C_Q_MHz": {"r²SCAN": 4.85, "LAK": 4.57, "HSE06": 5.01}, "η": {"r²SCAN": 0.54, "LAK": 0.53, "HSE06": 0.56}}, {"nucleus": "⁶⁷Zn of atom 44", "is": "the nearest metal to an H on metal", "neighbours": "O at 1.93, 1.93 and 2.06 Å; H at 1.71 Å; nearest metal Zn at 2.97 Å", "from_the_defect_Å": 1.71, "in_the_perfect_film": "O at 1.91, 1.91, 2.06 and 2.09 Å; nearest metal Zn at 2.92 Å", "moved_from_there_Å": 0.89, "in_the_perfect_film_in_r²SCAN": {"C_Q_MHz": -21.8, "η": 0.45}, "C_Q_MHz": {"r²SCAN": -20.5, "LAK": -20.6, "HSE06": -21.4}, "η": {"r²SCAN": 0.91, "LAK": 0.92, "HSE06": 0.89}}], "other_atoms_within_4_Å": {"columns": "the atom (and its neighbours), its distance from the defect in Å, C_Q in MHz in the perfect film in r²SCAN, the same here in r²SCAN, LAK and HSE06, and η here in r²SCAN", "rows": ["In 14 (5 O and 1 H, was 5 O) 1.91 229 159 157 165 0.48", "O 156 (InGaZn2) 2.67 -3.40 -2.54 -2.44 -2.65 0.75", "O 93 (GaZn2) 2.81 4.65 3.86 3.64 3.98 0.62", "O 148 (In3) 2.88 6.11 6.12 5.69 6.41 0.19", "O 112 (Ga2Zn2) 2.89 2.99 3.37 3.13 3.56 0.74", "O 131 (InZn2) 2.95 4.42 3.68 3.38 3.86 0.60", "Zn 69 (4 O) 3.17 29.4 31.2 31.8 31.5 0.38", "Ga 30 (4 O) 3.26 -14.9 14.0 14.0 14.6 0.96", "Ga 26 (4 O) 3.27 -9.4 -8.1 -8.0 -8.3 0.52", "O 79 (In2GaZn) 3.28 -3.19 -3.17 -3.01 -3.35 0.83", "O 126 (InGaZn) 3.31 4.22 4.35 4.04 4.54 0.91", "Zn 48 (4 O) 3.44 42.9 43.7 44.6 44.3 0.28", "Ga 27 (4 O) 3.53 -13.1 -12.9 -12.9 -13.5 0.55", "O 122 (InGaZn2) 3.54 3.25 2.84 2.62 3.03 0.79", "In 9 (5 O) 3.68 75 -88 -88 -92 0.81", "O 109 (Ga2Zn) 3.71 5.14 5.21 4.81 5.45 0.15", "Ga 31 (4 O) 3.75 -13.6 13.2 13.1 13.8 0.87", "Zn 47 (4 O) 3.77 -20.3 -23.6 -24.0 -24.6 0.64", "O 150 (In2Zn2) 3.86 3.02 3.12 2.93 3.26 0.08", "In 17 (6 O) 3.87 319 335 331 353 0.58", "O 75 (InGaZn) 3.88 5.37 5.40 4.99 5.64 0.34"]}, "run_times": ["r²SCAN ground state, with core levels and field gradients, in VASP, 2 runs (162 to 163 atoms): 481 to 559 s each on 16 vCPUs (AMD EPYC).", "LAK ground state, with core levels and field gradients, in VASP (163 atoms): 771 s on 16 vCPUs (AMD EPYC).", "HSE06 ground state, with core levels and field gradients, in VASP (163 atoms): 2,969 s on 16 vCPUs (AMD EPYC)."]}